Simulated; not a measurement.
{"formula": "K2Pt(CN)6", "space_group": "P-31m", "property": "effective masses", "method": {"name": "r²SCAN without spin–orbit coupling or phonons, as the bare bands' conductivity masses, averaged over each edge's carriers at 300 K", "program": "The DFT code and BoltzTraP2 26.3.1"}, "notes": ["A carrier's mass is the harmonic mean over directions.", "The distance to the next band is the least at one k-point, among the states within 0.1 eV of the edge.", "Spin–orbit coupling on its heavy atoms can change the masses markedly.", "The remaining notes are on the crystal's structure and ground state.", "The gap in r²SCAN is typically 20 to 30% too narrow, by our tests."], "caution": "Some of these results are doubtful; see the notes after them.", "structure": {"cell": {"a": 7.427, "c": 6.701}, "sites": [["K", "2c", "1/3", "2/3", 0], ["Pt", "1b", 0, 0, 0.5], ["C", "6k", 0.2204, 0, 0.3256], ["N", "6k", 0.3457, 0, 0.2233]], "relaxed_in": "r²SCAN", "starting_structure": "a measured one from the Crystallography Open Database"}, "values": {"electron_mass_mₑ": 9.7, "electron_masses_by_direction_mₑ": {"in the ab plane": 17, "along c": 5.2}, "electron_density_of_states_mass_mₑ": 14, "effective_density_of_conduction_states_at_300_K_per_cm3": 1.3e+21, "conduction_bottom_at": "L", "distance_to_the_next_conduction_band_eV": 0.0, "hole_mass_mₑ": 6.2, "hole_masses_by_direction_mₑ": {"in the ab plane": 16, "along c": 2.8}, "hole_density_of_states_mass_mₑ": 11, "effective_density_of_valence_states_at_300_K_per_cm3": 8.7e+20, "valence_top_at": "L", "distance_to_the_next_valence_band_eV": 0.01}, "ground_state": {"method": "r²SCAN", "program": "dft", "energy_above_hull_meV_per_atom": 193, "magnetic_order": "none"}, "notes_on_the_results": {"on_the_method": {"known_error": "We have no test on bands as narrow as its electrons' and holes', whose masses depend strongly on the functional, and whose real carriers often hop as small polarons."}}, "run_times": {"this_property": ["r²SCAN single point with band energies, 2 runs (15 atoms, 36 k-points): 12 s (bands at 6 k-points) and 13 s (bands at 33 k-points) on 4 vCPUs (AMD EPYC).", "r²SCAN single point with band energies, 3 runs (15 atoms, 36 k-points): from 11 s (bands at 146 k-points) to 14 s (bands at 320 k-points) on 16 vCPUs (AMD EPYC), summing to 38 s.", "BoltzTraP2, band interpolation and Boltzmann transport (15 atoms, 8 bands, 161 irreducible k-points): 5 s on 4 vCPUs (Intel Xeon).", "Together these used 12 vCPU-minutes."]}}